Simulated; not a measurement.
{"formula": "TeSe3O", "space_group": "P1", "property": "second-order optical susceptibility", "method": {"name": "r²SCAN perturbation theory to third order, for the electrons at low frequency with the ions held, on the structure from r²SCAN+rVV10", "program": "The DFT code, with our own scripts for the figures over directions", "known_error": "In our tests on CdTe, ZnGeP₂, GaAs and ZnO, whose gaps in r²SCAN are under 1.5 eV, the largest entries were 1.2, 1.2, 1.35 and 3.2 times those measured with infrared light (ZnO's by Zu et al., arXiv:2304.14532), and a smaller entry was far rougher."}, "notes": ["The response has local fields but no excitons, and keeps r²SCAN's own gap, which is about 1.4 eV on its k-mesh, though a mesh can miss the band edges.", "d is half of χ⁽²⁾, in Voigt's notation with x along a and y in the plane of a and b. Symmetry, and Kleinman's at low frequency, gives the entries that aren't listed, and all change sign in the inverted crystal.", "A powder's d is Kurtz and Perry's root mean square over orientations, which ignores phase matching. The largest d is a size, without its sign.", "The values leave out spin–orbit coupling.", "The remaining notes are on the crystal's structure and ground state.", "The gap in r²SCAN+rVV10 is typically 20 to 30% too narrow, by our tests.", "With spin–orbit coupling a gap in r²SCAN+rVV10 is usually too narrow, so it needn't be nearer the real one than the gap without."], "values": {"powder_d_pm_per_V": 54.1, "largest_d_with_pump_and_harmonic_polarised_alike_pm_per_V": 97.9, "light_polarised_for_that_d": "at θ = 88° from z and φ = 172° from x", "d_pm_per_V": {"d11": -94.5, "d23": -50.3, "d33": -25.0, "d13": 14.9, "d14": 14.1, "d16": 13.8, "d32": 11.0, "d31": 8.47, "d12": -4.24, "d22": -1.09}, "refractive_indices_for_light_polarised": {"at θ = 77° from z and φ = 15° from x": 2.595, "at θ = 87° from z and φ = −76° from x": 2.99, "at θ = 13° from z and φ = −179° from x": 3.234}, "miller_ratio_pm_per_V": 0.118}, "structure": {"cell": {"a": 4.292, "b": 6.213, "c": 9.954, "alpha": 101.27, "beta": 98.02, "gamma": 95.71}, "sites": [["Te", "1a", 0, 0, 0], ["Te", "1a", 0.3267, 0.5529, 0.8576], ["Se", "1a", 0.1193, 0.5622, 0.3597], ["Se", "1a", 0.2708, 0.9002, 0.7171], ["Se", "1a", 0.2645, 0.2219, 0.4055], ["Se", "1a", 0.4219, 0.3339, 0.0748], ["Se", "1a", 0.8498, 0.7148, 0.5411], ["Se", "1a", 0.8767, 0.9728, 0.251], ["O", "1a", 0.3326, 0.8015, 0.0154], ["O", "1a", 0.7718, 0.6078, 0.887]], "relaxed_in": "r²SCAN+rVV10", "starting_structure": "a calculated one from the Alexandria database"}, "ground_state": {"method": "r²SCAN+rVV10", "program": "dft", "energy_above_hull_meV_per_atom": 111, "magnetic_order": "none"}, "notes_on_the_results": {"notes": ["Miller's ratio is the powder's d over the cube of the mean linear susceptibility. The run bounds its own numerical error at 0.09 pm/V in an entry of d."]}, "run_times": {"this_property": ["r²SCAN DFPT Raman tensors and χ⁽²⁾ with their ground state (10 atoms, 72 k-points, 252-point k-mesh for the density and further k-points of its own for the field's response): 11 min on 16 vCPUs (AMD EPYC)."]}}